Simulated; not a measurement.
{"material": "amorphous SiO₂/largely crystalline HfO₂ with an oxide layer of 75% In and 25% La", "family": "dipole layers between amorphous silica and largely crystalline hafnia", "design": {"dopant": "La", "codopant": "In", "share": 75}, "added_cations_1e14_per_cm2": {"In": 5.44, "La": 1.81}, "method": "Learned potentials made this structure. NEP89 quenched the two films, and PET-MAD relaxed them, and then, with every mass set to 25 u, melted the middle of the stack at 5000 K, held it at 3200 K for 4.5 ps, cooled it to 1400 K in 9 ps and then to 100 K, and relaxed it. r²SCAN at 500 eV (PAW, Γ point, dipole correction) then relaxed it for up to 12 steps, towards 0.12 eV/Å. Atoms tagged 0 stayed where the potentials put them, and those tagged 2 moved as one body. The undoped stacks' and crystalline oxides' values were calculated beforehand in the DFT code, with the same PAW files. A threshold shift is the vacuum step of a blank, which is the same stack with a layer of HfO₂, less this stack's.", "check_against_measurements": "This method missed its check: for six elements, differences between mean shifts were 0.32 V off, where 0.25 was allowed and predicting no change gives 0.44. That supports a large change's direction, and not its size. The other quantities are unchecked. No measured shift was compared for In.", "limits": "There is no silicon channel, gate metal or fixed charge, and the layer was put at the interface by hand. The potentials have no explicit long-range electrostatics. PET-MAD's energies favour large dipoles more than r²SCAN's do, so it probably exaggerates differences between layers. The slab's free faces can set its gap. The melt's height is fixed by an assumed volume for each oxide, which the added thickness mostly repeats.", "note": "This is one small glass. Its step scatters from glass to glass by 0.6 to 1.2 V, depending on the layer, so only the mean of many is a prediction. A state's shares are as the DFT code divides it among the atoms, and another division would give other shares.", "zero_of_the_shifts": "The blank only adds HfO₂ to HfO₂, which should shift nothing, yet its vacuum step lies 0.26 ± 0.05 V from that of the stack with no layer, for an unknown cause. So the zero of these shifts is unsure by about that much, and those from the blank were mostly more negative than the measured ones. This layer's mean shift is negative from the blank and positive from the stack with no layer, so the calculation doesn't show which way it moves a threshold.", "threshold_shift_of_all_cells_V": {"mean": -0.252, "standard_error": 0.069, "cells": 127, "mean_from_the_stack_with_no_layer": 0.016}, "r2SCAN": {"vacuum_step_hafnia_less_silica_eV": -0.901, "slab_gap_eV": 3.11, "highest_filled_state_shares": {"O": 0.95, "Si": 0.0, "Hf": 0.01, "In": 0.04, "La": 0.0}, "lowest_empty_state_shares": {"O": 0.57, "Si": 0.03, "Hf": 0.04, "In": 0.36, "La": 0.01}, "threshold_shift_V": -0.923, "largest_force_left_eV_per_angstrom": 0.356, "dopants": {"In": {"effective_coordination_number": 4.54, "oxygen_bond_angstrom": 2.123, "share_of_its_oxygens_on_Si": 0.41, "share_of_its_oxygens_on_Hf": 0.5}, "La": {"effective_coordination_number": 4.89, "oxygen_bond_angstrom": 2.433, "share_of_its_oxygens_on_Si": 0.33, "share_of_its_oxygens_on_Hf": 0.5}}, "Si_O_Si_bridges": 43, "oxygens_on_one_Si": 10, "O_O_bonds": 0}, "structure_from_the_learned_potentials": {"cell_angstrom": [10.5, 10.5, 29.0], "elements": "O Si O O O O O O Si Si O O O Si O O O Si O O Si O O O Si Si O Si Si Si Si O O O O O O Si Si O Si O Si O O O O O Si Si O O O Si O O O Si O O Si O Si O O Si Si O O O O O Hf O O O Hf O O O O O O O O O Hf O Hf O O O O O O O Hf O O O O O Hf O Hf O O O Hf O Hf Hf Hf O O O Hf O Hf Hf O O O Hf Hf O Hf O Hf O O Hf O O O Hf O Hf Hf Hf O Hf O O O In O O In O In O O La O O O O In O In O In La", "tags": "11000011000111110101000110110001100010001001010111000100100101010110100021211122221122221212212211122111121222221212111121122122212211111212211111111111111111111111", "positions_angstrom": [[1.43, 5.456, 10.404], [0.677, 1.345, 9.338], [7.84, 9.416, 5.708], [8.157, 5.403, 7.497], [1.144, 0.239, 5.955], [3.814, 4.537, 5.695], [7.944, 9.58, 9.801], [6.308, 0.969, 9.904], [5.002, 1.686, 6.23], [2.759, 5.348, 6.658], [5.724, 2.92, 5.485], [5.476, 7.072, 12.511], [5.579, 8.949, 10.502], [6.164, 5.791, 13.354], [9.724, 2.394, 15.721], [9.388, 10.295, 11.977], [7.448, 3.324, 9.006], [0.618, 4.914, 13.392], [1.737, 1.59, 8.077], [5.202, 5.382, 14.558], [8.158, 5.497, 5.87], [0.932, 2.723, 5.757], [3.029, 6.828, 6.076], [9.384, 4.882, 9.87], [8.78, 9.088, 11.091], [9.995, 9.21, 8.76], [10.032, 8.458, 10.241], [0.296, 4.334, 10.537], [6.322, 9.556, 6.274], [4.019, 7.942, 6.692], [8.679, 4.283, 8.548], [4.979, 5.722, 10.144], [6.716, 7.419, 17.786], [1.177, 5.092, 6.557], [6.14, 9.698, 7.892], [0.122, 8.522, 5.712], [0.395, 1.172, 13.368], [4.744, 5.787, 8.554], [5.435, 4.437, 5.939], [9.903, 0.354, 8.81], [8.883, 6.251, 14.903], [5.652, 0.36, 5.614], [0.051, 3.935, 6.335], [6.314, 4.647, 12.181], [9.838, 3.474, 7.729], [5.119, 3.18, 10.198], [8.956, 8.503, 7.748], [1.283, 9.23, 12.57], [0.545, 0.112, 12.156], [6.106, 2.395, 9.169], [4.578, 7.365, 8.129], [5.369, 8.294, 5.86], [9.338, 4.465, 5.381], [6.094, 8.518, 12.026], [8.583, 6.984, 5.47], [2.973, 9.179, 6.602], [0.434, 2.823, 9.934], [1.333, 9.26, 6.559], [5.412, 1.902, 7.776], [3.711, 4.501, 12.191], [9.041, 8.372, 6.126], [7.721, 8.267, 11.972], [1.845, 1.586, 6.457], [5.586, 9.574, 13.093], [5.596, 4.886, 7.501], [5.008, 4.433, 11.217], [6.413, 9.924, 9.469], [3.397, 1.702, 6.048], [1.181, 0.539, 10.694], [3.217, 5.222, 8.241], [0.969, 8.95, 8.115], [6.674, 5.241, 5.24], [6.558, 7.761, 23.333], [5.573, 9.724, 16.058], [0.014, 6.023, 23.707], [9.339, 5.922, 20.023], [0.445, 0.757, 16.471], [6.666, 2.426, 19.943], [2.456, 9.519, 23.754], [5.261, 9.51, 23.703], [2.774, 4.264, 21.93], [0.055, 4.274, 21.743], [1.533, 0.404, 18.296], [4.123, 9.535, 20.032], [2.457, 6.013, 23.748], [8.03, 0.764, 21.942], [6.556, 0.762, 23.33], [7.702, 9.515, 23.76], [0.306, 4.338, 19.625], [0.061, 0.766, 21.746], [6.799, 1.173, 17.65], [0.006, 2.526, 23.697], [2.78, 0.764, 21.939], [0.998, 6.416, 13.019], [5.311, 7.756, 21.745], [8.033, 7.769, 21.949], [2.78, 6.178, 18.567], [0.138, 4.03, 12.146], [1.299, 5.023, 17.69], [5.304, 4.26, 21.737], [2.45, 2.518, 23.749], [3.925, 4.343, 18.174], [5.467, 0.708, 19.562], [9.88, 9.56, 20.089], [3.012, 2.52, 18.089], [0.063, 7.78, 21.754], [9.522, 3.977, 18.056], [8.027, 4.27, 21.937], [3.895, 6.013, 22.22], [7.698, 2.515, 23.748], [9.145, 6.019, 22.233], [1.307, 4.267, 23.327], [5.531, 7.784, 19.487], [5.31, 0.757, 21.742], [1.412, 5.99, 20.051], [5.26, 6.006, 23.699], [8.01, 6.004, 18.304], [4.08, 2.57, 15.782], [0.066, 7.68, 19.614], [0.116, 4.054, 16.266], [5.255, 2.514, 23.696], [1.494, 2.548, 16.713], [9.28, 7.662, 18.13], [1.312, 7.769, 23.337], [1.307, 0.768, 23.331], [4.121, 6.043, 20.097], [3.896, 9.514, 22.225], [7.702, 6.012, 23.758], [9.14, 2.519, 22.223], [6.899, 4.18, 18.105], [0.012, 9.527, 23.718], [3.891, 2.514, 22.219], [1.632, 7.954, 18.438], [4.136, 2.487, 20.008], [6.63, 9.543, 19.403], [8.036, 2.53, 18.488], [1.853, 9.773, 15.938], [6.552, 4.263, 23.325], [0.195, 0.912, 19.684], [9.149, 9.519, 22.237], [2.781, 7.766, 21.942], [5.466, 4.256, 19.614], [7.014, 1.723, 14.284], [1.473, 2.69, 19.511], [6.599, 6.01, 19.862], [1.078, 8.385, 14.507], [3.016, 7.647, 14.064], [4.154, 0.838, 17.954], [8.916, 1.202, 14.123], [9.721, 7.599, 14.911], [3.721, 3.996, 14.354], [4.115, 7.657, 17.975], [9.408, 2.526, 20.127], [2.527, 7.033, 11.554], [9.821, 4.953, 14.404], [9.509, 0.952, 18.044], [8.658, 5.622, 16.361], [7.579, 6.292, 13.95], [5.716, 1.323, 15.797], [9.477, 10.232, 15.567], [4.53, 8.75, 14.678], [1.639, 4.268, 14.508], [3.027, 9.471, 17.901], [7.861, 9.394, 17.258]]}, "structure_after_r2SCAN": {"cell_angstrom": [10.5, 10.5, 29.0], "elements": "O Si O O O O O O Si Si O O O Si O O O Si O O Si O O O Si Si O Si Si Si Si O O O O O O Si Si O Si O Si O O O O O Si Si O O O Si O O O Si O O Si O Si O O Si Si O O O O O Hf O O O Hf O O O O O O O O O Hf O Hf O O O O O O O Hf O O O O O Hf O Hf O O O Hf O Hf Hf Hf O O O Hf O Hf Hf O O O Hf Hf O Hf O Hf O O Hf O O O Hf O Hf Hf Hf O Hf O O O In O O In O In O O La O O O O In O In O In La", "tags": "11000011000111110101000110110001100010001001010111000100100101010110100021211122221122221212212211122111121222221212111121122122212211111212211111111111111111111111", "positions_angstrom": [[1.478, 5.408, 10.317], [0.688, 1.327, 9.305], [7.84, 9.416, 5.708], [8.157, 5.403, 7.497], [1.144, 0.239, 5.955], [3.814, 4.537, 5.695], [7.953, 9.673, 9.817], [6.256, 0.975, 9.915], [5.002, 1.686, 6.23], [2.759, 5.348, 6.658], [5.724, 2.92, 5.485], [5.576, 7.082, 12.485], [5.602, 8.927, 10.473], [6.221, 5.773, 13.287], [9.996, 2.262, 15.594], [9.555, 10.375, 11.953], [7.448, 3.324, 9.006], [0.712, 4.886, 13.246], [1.737, 1.59, 8.077], [5.276, 5.346, 14.494], [8.158, 5.497, 5.87], [0.932, 2.723, 5.757], [3.029, 6.828, 6.076], [9.401, 4.871, 9.863], [8.785, 9.211, 11.117], [9.995, 9.21, 8.76], [9.985, 8.487, 10.254], [0.338, 4.306, 10.47], [6.322, 9.556, 6.274], [4.019, 7.942, 6.692], [8.679, 4.283, 8.548], [4.992, 5.742, 10.135], [7.1, 7.293, 17.568], [1.177, 5.092, 6.557], [6.14, 9.698, 7.892], [0.122, 8.522, 5.712], [0.738, 1.177, 13.244], [4.744, 5.787, 8.554], [5.435, 4.437, 5.939], [9.903, 0.354, 8.81], [8.966, 6.092, 14.774], [5.652, 0.36, 5.614], [0.051, 3.935, 6.335], [6.334, 4.622, 12.11], [9.838, 3.474, 7.729], [5.091, 3.199, 10.137], [8.956, 8.503, 7.748], [1.41, 9.177, 12.446], [0.758, 0.096, 12.052], [6.103, 2.394, 9.161], [4.578, 7.365, 8.129], [5.369, 8.294, 5.86], [9.338, 4.465, 5.381], [6.039, 8.593, 12.04], [8.583, 6.984, 5.47], [2.973, 9.179, 6.602], [0.401, 2.782, 9.892], [1.333, 9.26, 6.559], [5.412, 1.902, 7.776], [3.735, 4.488, 12.146], [9.041, 8.372, 6.126], [7.69, 8.548, 12.087], [1.845, 1.586, 6.457], [5.266, 9.588, 12.984], [5.596, 4.886, 7.501], [5.019, 4.431, 11.17], [6.407, 9.935, 9.469], [3.397, 1.702, 6.048], [1.319, 0.499, 10.572], [3.217, 5.222, 8.241], [0.969, 8.95, 8.115], [6.674, 5.241, 5.24], [6.969, 7.637, 23.08], [5.611, 9.527, 15.937], [0.426, 5.898, 23.454], [9.744, 5.812, 19.798], [0.906, 0.708, 16.242], [7.08, 2.269, 19.704], [2.867, 9.395, 23.501], [5.672, 9.386, 23.45], [3.186, 4.139, 21.677], [0.466, 4.15, 21.49], [1.987, 0.33, 18.03], [4.52, 9.422, 19.767], [2.868, 5.889, 23.495], [8.442, 0.64, 21.689], [6.968, 0.638, 23.077], [8.114, 9.391, 23.507], [0.701, 4.233, 19.396], [0.473, 0.641, 21.493], [7.212, 0.99, 17.399], [0.418, 2.402, 23.444], [3.192, 0.64, 21.686], [0.892, 6.409, 12.836], [5.723, 7.631, 21.492], [8.444, 7.644, 21.696], [3.156, 6.062, 18.311], [0.239, 3.933, 12.06], [1.617, 4.956, 17.431], [5.715, 4.136, 21.484], [2.862, 2.394, 23.496], [4.282, 4.244, 17.927], [5.897, 0.589, 19.326], [10.297, 9.442, 19.827], [3.394, 2.428, 17.833], [0.474, 7.656, 21.501], [9.863, 3.887, 17.879], [8.438, 4.146, 21.684], [4.306, 5.888, 21.967], [8.109, 2.391, 23.495], [9.556, 5.894, 21.98], [1.718, 4.143, 23.074], [5.918, 7.654, 19.249], [5.721, 0.633, 21.489], [1.815, 5.882, 19.807], [5.671, 5.882, 23.446], [8.375, 5.864, 18.142], [4.374, 2.459, 15.612], [0.464, 7.573, 19.353], [0.37, 3.98, 16.073], [5.667, 2.389, 23.443], [1.833, 2.513, 16.458], [9.658, 7.52, 17.883], [1.724, 7.644, 23.084], [1.719, 0.643, 23.078], [4.511, 5.914, 19.843], [4.308, 9.39, 21.972], [8.114, 5.887, 23.505], [9.552, 2.395, 21.97], [7.256, 4.028, 17.909], [0.424, 9.402, 23.464], [4.302, 2.39, 21.966], [2.029, 7.884, 18.192], [4.534, 2.387, 19.756], [7.03, 9.411, 19.152], [8.422, 2.381, 18.234], [2.392, 9.731, 15.648], [6.964, 4.138, 23.072], [0.606, 0.793, 19.428], [9.56, 9.394, 21.984], [3.193, 7.642, 21.689], [5.829, 4.13, 19.374], [7.294, 1.265, 14.154], [1.851, 2.59, 19.246], [6.984, 5.884, 19.658], [1.026, 8.389, 14.402], [2.916, 7.471, 13.984], [4.586, 0.789, 17.724], [9.245, 1.094, 13.984], [9.71, 7.491, 14.858], [3.847, 3.917, 14.261], [4.502, 7.51, 17.752], [9.803, 2.368, 19.87], [2.595, 6.999, 11.547], [9.936, 4.835, 14.266], [9.946, 0.802, 17.774], [8.816, 5.401, 16.204], [7.684, 6.172, 13.814], [5.937, 1.092, 15.655], [10.106, 10.014, 15.245], [4.232, 8.842, 14.622], [1.789, 4.31, 14.35], [3.498, 9.374, 17.688], [8.227, 9.201, 16.961]]}, "run_times": ["melt and quench of 2 cells with the learned potential PET-MAD, 64 runs (164 atoms): 2,007 to 5,425 s each on 4 vCPUs (AMD EPYC, Intel Xeon).", "r²SCAN relaxation, 127 runs (164 atoms): 134 to 1,088 s each on 16 vCPUs (AMD EPYC, Intel Xeon).", "HSE06 single point, 4 runs (164 atoms): 428 to 749 s each on 16 vCPUs (AMD EPYC)."]}